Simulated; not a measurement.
{"formula": "Rb2Tl2SnCl6", "space_group": "C2/m", "property": "orbital make-up of the electronic states", "method": {"name": "r²SCAN+rVV10, with Löwdin's projections of the states", "program": "our DFT code", "known_error": "In our tests on 61 crystals, our DFT code and VASP agreed within 0.05 eV on a centre and 1 point on a share nine times in ten, but another choice of orbitals often changes a share by 10 to 60% of itself, and typically moves a centre by 0.1 eV, or by 0.3 for an early metal's d and 0.7 for a metal's p."}, "notes": ["Our DFT code projects the states on free atoms' orbitals, made orthogonal by Löwdin's method, and our own script averages over energy, so counts and shares are approximate.", "A shell's centre is the mean energy of the middle 80% of its filled states, over all its element's atoms, and its marks are the means around their 10% and 90% points. Its count includes its share of the bonds, so a formally empty shell has one too.", "Energies are from the valence-band top, and states are counted down to −17 eV. A shell may have gaps between its marks, so its centre is a mean and needn't be a level. Weight in a distant band can pull a mark far out, and the centre too.", "The shares of the highest filled and the lowest empty state are means over any states that are degenerate with them. Those within 0.3 eV can differ, since a flatter band nearby can outweigh that state.", "The rest of the states lies in shells that aren't named, such as most elements' outer s, or in no orbital, as between the atoms. Most metals' empty p shells aren't projected on, so their neighbours' counts and shares take in part of that weight.", "These states are calculated without spin–orbit coupling, which would split Rb 4p, Sn 5p and Tl 6p.", "The remaining notes are on the crystal's structure and ground state.", "Without spin–orbit coupling, the gap in r²SCAN+rVV10 of a halide of Tl or Pb is typically about 10% too narrow.", "With spin–orbit coupling a gap in r²SCAN+rVV10 is usually too narrow, so it needn't be nearer the real one than the gap without."], "structure": {"cell": {"a": 8.185, "b": 13.16, "c": 7.405, "beta": 109.97}, "sites": [["Rb", "4g", 0, 0.3446, 0], ["Tl", "4h", 0, 0.182, 0.5], ["Sn", "2a", 0, 0, 0], ["Cl", "4i", 0.2003, 0, 0.7507], ["Cl", "8j", 0.2225, 0.1538, 0.2269]], "relaxed_in": "r²SCAN+rVV10", "starting_structure": "a calculated one from the Alexandria database"}, "values": {"filled_shells": {"Rb 4p": {"electrons_per_atom": 6.0, "centre_eV": -9.97, "lower_mark_eV": -10.1, "upper_mark_eV": -9.9}, "Tl 6s": {"electrons_per_atom": 1.9, "centre_eV": -3.84, "lower_mark_eV": -5.0, "upper_mark_eV": -1.1}, "Tl 6p": {"electrons_per_atom": 0.7, "centre_eV": null, "lower_mark_eV": null, "upper_mark_eV": -2.0}, "Sn 5s": {"electrons_per_atom": 1.9, "centre_eV": -4.54, "lower_mark_eV": -6.8, "upper_mark_eV": -0.1}, "Sn 5p": {"electrons_per_atom": 1.3, "centre_eV": null, "lower_mark_eV": null, "upper_mark_eV": -2.8}, "Cl 3p": {"electrons_per_atom": 5.6, "centre_eV": -2.4, "lower_mark_eV": -3.8, "upper_mark_eV": -1.4}}, "shares_within_0.3_eV_of_the_valence_band_top_percent": {"Cl 3p": 61, "Sn 5s": 28, "Tl 6s": 6, "Tl 6p": 2, "the rest": 2}, "shares_within_0.3_eV_of_the_conduction_band_bottom_percent": {"Tl 6p": 53, "Sn 5p": 28, "Cl 3p": 4, "the rest": 14}, "shares_of_the_highest_filled_state_percent": {"Cl 3p": 61, "Sn 5s": 28, "Tl 6s": 8, "Tl 6p": 1, "the rest": 1}, "shares_of_the_lowest_empty_state_percent": {"Tl 6p": 55, "Sn 5p": 30, "Cl 3p": 2, "the rest": 14}}, "ground_state": {"method": "r²SCAN+rVV10", "program": "our DFT code", "energy_above_hull_meV_per_atom": 68, "magnetic_order": "none"}, "repeats": [{"of": "the analysis of the shells", "report": ["Where the record gives no value, any figure that this repeat has for it isn't a value either.", "Our own script projected VASP's r²SCAN+rVV10 states of our DFT code's structure on free atoms' orbitals, made orthogonal by Löwdin's method, so counts and shares are approximate.", "Filled states per atom, of the shells that this analysis covers, with their centre, and in brackets their mean energies around the 10% and the 90% mark: Rb 4p, 6.0 electrons at −9.97 eV (−10.08 to −9.91); Tl 6s, 1.9 electrons at −3.83 eV (−4.97 to −1.13); Tl 6p, 0.7 electrons at −4.97 eV (−14.71 to −1.94); Sn 5s, 1.9 electrons at −4.51 eV (−6.81 to −0.13); Sn 5p, 1.3 electrons at −4.73 eV (−14.67 to −2.76); Cl 3p, 5.6 electrons at −2.40 eV (−3.80 to −1.42).", "Energies are from the valence-band top, and states are counted down to −17 eV. A shell may have gaps between its marks, and a little weight in a distant band can pull either one far out.", "The highest energy at which Rb 4p holds most of the states is −9.90 eV, and the next band begins 3.55 eV above that."]}, {"of": "the analysis of the band edges", "report": ["Where the record gives no value, any figure that this repeat has for it isn't a value either.", "Our own script projected VASP's r²SCAN+rVV10 states of our DFT code's structure on free atoms' orbitals, made orthogonal by Löwdin's method, so counts and shares are approximate.", "States within 0.3 eV of the valence-band top: 61% Cl 3p, 29% Sn 5s, 6% Tl 6s and 2% Tl 6p. The highest filled state itself is 61% Cl 3p, 28% Sn 5s, 8% Tl 6s and 1% Tl 6p.", "States within 0.3 eV of the conduction-band bottom: 53% Tl 6p, 28% Sn 5p, 4% Cl 3p and 14% in other orbitals. The lowest empty state itself is 56% Tl 6p, 30% Sn 5p, 2% Cl 3p and 13% in other orbitals.", "The analysis covers only Tl 6s, Tl 6p, Sn 5s, Sn 5p and Cl 3p, so any other shell, such as the s of Rb, counts among the other orbitals, however large its part."]}], "notes_on_the_results": {"notes": ["Part of Tl 6p lies far down, among the s bands, which pull its lower mark down to −14.7 eV, and can pull its centre too, which comes out at −5.06 eV, so neither is given as a value.", "Part of Sn 5p lies far down, among the s bands, which pull its lower mark down to −14.7 eV, and can pull its centre too, which comes out at −4.76 eV, so neither is given as a value.", "The highest energy at which Rb 4p holds most of the states is −9.86 eV, and the next band begins 3.50 eV above that."]}, "run_times": {"this_property": ["Our DFT code, r²SCAN+rVV10 single point with density of states (11 atoms, 4×4×4 k-mesh, 648-point k-mesh for the density of states): 68 s on 16 vCPUs (Intel Xeon)."]}}